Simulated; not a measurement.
{"formula": "Cs2TcCl2F4", "space_group": "C2/m", "property": "magnetic ground state among collinear orders", "method": {"name": "r²SCAN+rVV10", "program": "dft", "known_error": "On insulators without a U in our tests, it told rightly whether a magnet has a net moment or is an antiferromagnet in 124 of 135, missed measured ordered moments by 0.4 μB on average, and gave an order to 9 of 22 that really have none. Its competing phases and elements may have used any of our builds. Put on one zero, their energies agreed within 0.13 meV per atom in nine of ten, but about one magnetic run in fifty ended in another state."}, "notes": ["The moments are spins alone, and a site's is that within a sphere whose radius is about 0.4 of its atom's shortest bond. That holds only a third to three quarters of a 4d or 5d ion's spin.", "Without a U, the gap in r²SCAN+rVV10 of a compound with moments on an open d shell can be several times too narrow."], "caution": "Some of these results are doubtful; see the notes after them.", "values": {"magnetic_order": "antiferromagnetic", "kind_of_order_is_decided_in_this_method": true, "net_moment_μB_per_formula_unit": 0.0, "site_moments_μB": {"Tc": [1.69, -1.69], "Cl": [0.04, -0.04], "F": [0.08, -0.08]}, "list_of_orders": [{"order": "the ground state's order (spins opposed in all of the Tc–Tc pairs at 5.52 Å and all at 6.38 Å)", "energy_meV_per_magnetic_atom": -0.8}, {"order": "spins opposed in none of the Tc–Tc pairs at 5.52 Å and all at 6.38 Å", "energy_meV_per_magnetic_atom": -0.7}, {"order": "spins opposed in all of the Tc–Tc pairs at 5.52 Å and half at 6.38 Å", "energy_meV_per_magnetic_atom": -0.5}, {"order": "spins opposed in none of the Tc–Tc pairs at 5.52 Å and half at 6.38 Å", "energy_meV_per_magnetic_atom": -0.4}, {"order": "parallel spins", "energy_meV_per_magnetic_atom": 0}]}, "structure": {"cell": {"a": 10.822, "b": 6.778, "c": 5.522, "beta": 86.47}, "sites": [["Cs", "4i", 0.3517, 0, 0.7518], ["Tc", "2a", 0, 0, 0], ["Cl", "4i", 0.1532, 0, 0.2846], ["F", "8j", 0.0894, 0.2099, 0.8235]], "relaxed_in": "r²SCAN+rVV10", "starting_structure": "a calculated one from the Alexandria database"}, "ground_state": {"method": "r²SCAN+rVV10", "program": "dft", "energy_above_hull_meV_per_atom": 53}, "notes_on_the_results": {"notes": ["By their coarse meshes of k-points, the list's energies can be several meV off.", "The lowest orders that were compared lie within 1 meV per magnetic atom of each other, so in this method the crystal would order only below about 10 K, if at all, unless other pairs of spins couple more strongly.", "Spins are opposed in all of the Tc–Tc pairs at 5.52 Å and in all at 6.38 Å.", "This is the lowest state found from 11 collinear starts. The list's distances and energies, per Tc, are from rougher runs with fewer k-points, on the structure relaxed from parallel spins. With the full k-points, and relaxed only where that promised a gain, this state lies 0.8 meV per Tc below parallel spins. Relaxing this order promised next to no gain, so its structure is the one to which the parallel start relaxed. The list leaves out further states, from −0.1 up."]}}